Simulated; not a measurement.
{"formula": "Ca3Cu4Ga4", "space_group": "I-43m", "property": "Bader charges", "method": {"name": "r²SCAN, with Bader's analysis of the density", "program": "our DFT code", "known_error": "In our tests on over 100 crystals, our DFT code's and VASP's mean charges of an element differed by 0.01 e in the median, and by about 0.3 e at most, in perchlorates, where our DFT code's match a calculation with all the electrons."}, "notes": ["A Bader charge is not an oxidation state: in a salt it's usually smaller, and in an alloy it also counts how the atoms share the space.", "Our own script averages the atoms' charges, and gives any maximum of the density on a bond between two like atoms of a non-metal or metalloid to those atoms.", "Electrons between the atoms, as in an electride, count as an atom's unless the density has a maximum there."], "structure": {"cell": {"a": 7.473}, "sites": [["Ca", "6b", 0, 0.5, 0.5], ["Cu", "8c", 0.1225, 0.1225, 0.1225], ["Ga", "8c", 0.3023, 0.3023, 0.3023]], "relaxed_in": "r²SCAN", "starting_structure": "a calculated one from the Alexandria database"}, "values": {"mean_charges_e": {"Ca": 1.36, "Cu": -0.5, "Ga": -0.52}, "mean_basin_volumes_Å3": {"Ca": 14.8, "Cu": 16.8, "Ga": 24.3}}, "ground_state": {"method": "r²SCAN", "program": "our DFT code", "energy_above_hull_meV_per_atom": 30, "magnetic_order": "none"}, "run_times": {"this_property": ["Our DFT code, r²SCAN single point with Bader charges (11 atoms, 8×8×8 k-mesh): 34 s on 4 vCPUs (AMD EPYC)."]}}